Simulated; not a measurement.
{"formula": "DyScSb", "space_group": "P4/nmm", "property": "magnetic moments under pressure", "method": {"name": "r²SCAN+rVV10, from cells of slightly less and more volume with the shape and atoms relaxed, at 0 K", "program": "our DFT code", "known_error": "In our tests of r²SCAN on three strongly magnetic metals, the net moment's fall with pressure was within 12% of the measured one in two of them, but three times too small in YFe₂, and in 29 crystals whose d ln m/d ln V was 1 or more, another meta-GGA found no magnetic order in half, and typically differed by a factor of two in the rest; none of those tests used our PAW files with 4f in the core."}, "notes": ["The values leave out spin–orbit coupling.", "The remaining notes are on the crystal's structure and ground state.", "Dy is calculated as trivalent, with its 4f electrons held in the core, so their moment and levels are left out. Its PAW file is pslibrary's, regenerated with an added f projector that was set by agreement with VASP.", "The ground state's values with spin–orbit coupling are our DFT code's without it, plus the changes that VASP finds in r²SCAN, since our DFT code can't add it with our PAW files that hold 4f electrons in the core."], "caution": "The crystal's structure or ground state is in some doubt; see the notes after the results.", "values": {"log_moment_slope_with_log_volume": 2.0, "hydrostatic_bulk_modulus_GPa": 76.8}, "structure": {"origin_choice": 2, "cell": {"a": 4.31, "c": 8.141}, "sites": [["Dy", "2c", 0.25, 0.25, 0.3498], ["Sc", "2a", 0.75, 0.25, 0], ["Sb", "2c", 0.25, 0.25, 0.7342]], "relaxed_in": "r²SCAN+rVV10", "starting_structure": "a calculated one from the Materials Project"}, "ground_state": {"method": "r²SCAN+rVV10", "program": "our DFT code", "energy_above_hull_meV_per_atom": 0, "magnetic_order_without_4f_moments": "ferromagnetic", "kind_of_order_is_decided_in_this_method": false}, "notes_on_the_results": {"notes": ["With 2% less and more volume (steps of 0.02 in ln V), and the shape and atoms relaxed, in the same magnetic order, the pressure changes by +1.60 and −1.47 GPa, which is a bulk modulus of 76.8 GPa. Each 1% of volume changes a by 0.35% and c by 0.31%.", "The integral of the spin density's size, which is 0.15 μB per atom, changes by −3.93% when squeezed and by +4.08% when stretched, so d ln m/d ln V is 2.00. The net moment changes by −0.010 and +0.010 μB per formula unit.", "The remaining notes are on the crystal's structure and ground state.", "Learned potentials relaxed some other structures of this formula and put them higher, and DFT didn't calculate them, so one may still be lower.", "The magnetic order is undecided, since the lowest states are too close to rank with confidence. DFT often gives a metal weak moments, outside its 4f shells, that the real one lacks, so this one's may not be real."]}, "run_times": {"this_property": ["Our DFT code, r²SCAN+rVV10 relaxation in a fixed cell, 5 runs (6 atoms, 576 k-points, spin-polarised): from 15 s (1 step) to 29 s (2 steps) on 16 vCPUs (AMD EPYC), summing to 1.7 min."]}}